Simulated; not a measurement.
{"formula": "Zr3Ni2Zn3", "space_group": "P-62m", "property": "relaxed structure and formation energy", "method": {"name": "r²SCAN", "program": "dft", "known_error": "On alloys and other crystals with few anions or none in our tests, it missed measured formation enthalpies by 0.05 eV per atom and volumes by 1.5% on average. Its competing phases and elements may have used any of our builds. Put on one zero, their energies agreed within 0.13 meV per atom in nine of ten, but about one magnetic run in fifty ended in another state."}, "notes": ["A learned potential took the relaxation's first steps, and DFT finished it. No distortion of lower symmetry was looked for, except any that an order of spins or orbitals brings, so the crystal may be unstable against one.", "The hull is built from a list of measured and predicted phases of these elements, in the same method. Most of those were relaxed by a learned potential and then loosely by DFT, which in a few left the potential's cell as it was.", "In our tests the cohesive energies of 22 transition metals missed by 0.4 eV per atom on average, and a compound carries its elements' errors in proportion.", "The states at the Fermi level are averaged over about 0.1 eV.", "The formation energy is relative to ω-Zr (lower in r²SCAN than its usual form), ferromagnetic fcc Ni and hcp Zn.", "Our list of phases has no other structure of this formula, so none was compared."], "values": {"formation_energy_eV_per_atom": -0.365, "energy_above_hull_meV_per_atom": 57, "cohesive_energy_eV_per_atom": 4.21, "band_gap_eV": 0.0, "states_at_fermi_level_per_eV_per_atom": 0.84, "unenhanced_sommerfeld_coefficient_mJ_per_K2_per_mol_of_atoms": 1.98, "density_g_per_cm3": 7.3, "volume_Å3_per_atom": 16.7, "magnetic_order": "none", "dimensions_of_bonding": 3, "is_polar": false, "nearest_neighbours_Å": {"Ni–Zn": 2.65, "Zr–Ni": 2.65}, "neighbours": {"Zr": "4 Ni at 2.65 Å, 6 Zn (2 at 2.92 and 4 at 2.96 Å) and 6 Zr (2 at 3.39 and 4 at 3.52 Å)", "Ni": "6 Zr at 2.65 Å and 3 Zn at 2.65 Å", "Zn": "2 Ni at 2.65 Å, 2 Zn at 2.71 Å and 6 Zr (2 at 2.92 and 4 at 2.96 Å)"}, "shortest_distances_of_other_pairs_Å": {"Ni–Ni": 3.39}, "lowest_mixture_of_other_formulas": [{"formula": "ZrZn2", "space_group": "Fd-3m", "share_of_atoms": 0.375, "formation_energy_eV_per_atom": -0.374, "structure_is_from": "the Materials Project"}, {"formula": "ZrNiZn", "space_group": "P-62m", "share_of_atoms": 0.375, "formation_energy_eV_per_atom": -0.448, "structure_is_from": "OQMD"}, {"formula": "ZrNi", "space_group": "Cmcm", "share_of_atoms": 0.25, "formation_energy_eV_per_atom": -0.456, "structure_is_from": "the Materials Project"}], "energy_above_that_mixture_meV_per_atom": 57}, "structure": {"cell": {"a": 6.741, "c": 3.395}, "sites": [["Zr", "3f", 0.4144, 0, 0], ["Ni", "2d", "1/3", "2/3", 0.5], ["Zn", "3g", 0.7675, 0, 0.5]], "relaxed_in": "r²SCAN", "before_relaxation": {"source": "a guess, made by putting other elements into a known structure and scaling its cell", "space_group": "P-62m", "cell": {"a": 6.874, "c": 3.342}, "sites": [["Zr", "3f", 0.4219, 0, 0], ["Ni", "2d", "1/3", "2/3", 0.5], ["Zn", "3g", 0.7718, 0, 0.5]]}}, "notes_on_the_results": {"notes": ["No lower state came from starting with parallel or opposed spins."]}, "run_times": {"relaxation_and_ground_state": ["The learned potential PET-OMat, first guess at the structure, which DFT may not use (8 atoms): 11 s on 4 vCPUs (AMD EPYC).", "r²SCAN single point, 11 runs: from 8 s (8 atoms, 396 k-points, light settings) to 34 s (16 atoms, 162 k-points, spin-polarised, light settings) on 4 vCPUs (AMD EPYC), summing to 2.9 min.", "r²SCAN single point, 3 runs (16 atoms, spin-polarised, light settings): from 21 s (216 k-points) to 27 s (198 k-points) on 16 vCPUs (AMD EPYC), summing to 74 s.", "r²SCAN relaxation (8 atoms, 396 k-points, 5 steps): 24 s on 4 vCPUs (AMD EPYC).", "r²SCAN relaxation (8 atoms, 960 k-points, 5 steps): 13 s on 16 vCPUs (AMD EPYC).", "r²SCAN single point with band energies (8 atoms, 432 k-points, bands at 158 k-points): 25 s on 4 vCPUs (AMD EPYC).", "Together these used 39 vCPU-minutes."]}}